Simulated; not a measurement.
{"title": "A matched pair for the selective deposition of TiO₂: Ti(NMe₂)₄, with no inhibitor, on oxidised Ru and on SiO₂", "precursor": "Ti(NMe₂)₄ [tetrakis(dimethylamido)titanium]", "series": ["Selective deposition: Ti(NMe₂)₄ [tetrakis(dimethylamido)titanium], with no inhibitor, on two surfaces. The first is each member in turn, and the second is amorphous SiO₂ with 4.1 OH per nm²", "Selective deposition: each precursor, with no inhibitor, on two surfaces. The first is a disordered RuO₂ layer on Ru(0001), with 3.8 OH per nm² (a model of ruthenium's native oxide), and the second is amorphous SiO₂ with 4.1 OH per nm²"], "method": "Plane-wave PAW DFT, on periodic slabs. Learned potentials quenched any glass and proposed the poses and paths, and r²SCAN+rVV10 refined the lowest, so it gives the structures, bond lengths and charges. The other functionals' energies are single points on those structures, with hybrids only where the slab has a gap. A lower pose or path may exist, and only a few sorts of first reaction were searched.", "known_errors": "Such calculations failed our test of whether they predict a measured selectivity. A kinetic rule, which we fixed beforehand, turned their energies into a call of growth on one surface, on the other, or with no selectivity. It was right for 22 of 50 published cases (44%), where always saying “no selectivity” is right for 25. Of the 25 selective cases it got 6 and had 3 backwards, and it called 9 of the other 25 selective. Where all the functionals agreed it was right for 19 of 38. On 24 further cases it got 11, as does that same guess. This tests the slabs, the energies and that rule together, and says nothing of any one energy's accuracy. The simpler comparisons of rates that are given here weren't tested themselves, and neither they nor the methods' agreement should be read as a forecast of whether or where a film grows. Each surface is one small, ideal patch, which is taken to stay as it is. A rate is that of the most reactive site that was found, however scarce, so a face with few such sites can seem as reactive as one with many. Steps, grain boundaries, dirt, later reactions, the precursor's decomposition in the gas and the growth of nuclei are left out, so a ratio of first steps' rates isn't a film's selectivity. This method's transition states missed our check against measurements: r²SCAN+rVV10 put 18 of 19, mostly of small molecules on silicon and metals, lower against the gas than experiments do, and was off by 0.38 eV on average (76% of their mean size, or 3.7 decades in a rate at 250 °C), and rev-vdW-DF2 by 0.30 eV (59%). A second check judged r²SCAN+rVV10's mean errors by pass marks that we fixed beforehand. Its measurements are mostly of small molecules, and its desorptions mostly of weakly bound ones, near 200 K. The 55 free-energy barriers to desorption from metals were 22% off, mostly too high, which passes, but is no better than guessing one value for all (rev-vdW-DF2 was 30% off, mostly too low, and misses). Without Au and Ag r²SCAN+rVV10's error is 32%, which would miss. The 31 on bare oxides and graphite were 18% off, which passes (rev-vdW-DF2 was 29% off, and misses). The 20 prefactors of desorption were 1.5 decades off, mostly too high, which only just passes, but is no better than guessing one value for all. The 16 free-energy barriers to a first reaction on metals were 26% off, mostly too low, which misses (rev-vdW-DF2 was 26% off, mostly too low, and misses). The 14 free-energy barriers to a layer's decomposition on metals were 51% off, mostly too high, which misses, and is no better than guessing one value for all (rev-vdW-DF2 was 50% off, and misses). The worst was four times too high, in a perfect layer that left its fragments no free site, and 3 more layers gave no value. The 10 chances that a precursor reacts at a collision were 4.2 decades off, too high in 8, which misses, and is no better than guessing one value for all (rev-vdW-DF2 was 4.0 decades off, too high in 8, and misses). About half of those references are our estimates from the dose that saturates a face, whereas the calculation is for its best site. The 12 chances that H₂ or CH₄ reacts at a collision with a metal were 1.6 decades off, too high in 12, which passes (rev-vdW-DF2 was 1.0 decades off, too high in 10, and passes). The 43 full layers' densities were 27% off, which misses. On metals the outcome was right for 42 of 43 molecules that react on heating, and 18 of 27 that leave whole, which misses. Another 5 of its slowest cases hadn't ended. No rate was checked for a precursor of Mo, Ru or Hf, on a native oxide, or for any precursor on a layer. The SiO₂ slab isn't in its lowest form. The values here count from the slab as it was prepared, unless they say otherwise.", "definitions": "Energies are electronic ones, in eV, with no zero-point term. A binding energy, a top and a reaction energy count from the surface and the molecule apart, and are negative where they lie lower. A reaction's top is its highest saddle, or what stands in for one, and its products may lie higher still. Its barrier is that top above the whole molecule's bound state, as it's given. No barrier was searched between that state and the gas or a path's start, so the desorption barrier is taken as the binding's size. A reaction's values are those of the site where its path was followed, and its product may lie lower at another. A table of the fastest reaction's rates takes each method's own fastest at each temperature. A star marks what is bound to the surface, and ·H a molecule or ligand that has taken up a hydrogen.", "rates": {"about": "Rates are by transition-state theory, from each named method's energies on r²SCAN+rVV10's structures, with a value for each temperature. The spread is the range of the methods' logarithms. rev-vdW-DF2 and optB88-vdW are close kin, so their agreement shows little. Gases are ideal, with their translation, rigid rotation, symmetry number and spin. Calculated vibrations are r²SCAN+rVV10's harmonic ones, of the whole molecule and of the surface's light atoms that it engages. A small imaginary one counts as real, and any under 50 cm⁻¹ is raised to that. Estimated vibrations come from a rule of ours, which turns a gas's rigid motions into soft vibrations and is fitted to calculated ones, so their prefactors are only typical ones. On 919 calculated states, most of them outside that fit, it misses the free energy's thermal part by 12% on average (about 13-fold in a rate at 280 °C), and by far more with bulky ligands, so it's shifted to match a like calculated state where there is one. Every site is taken to cover 0.2 nm², to match the calculated one, to ignore its neighbours and to trap each molecule that strikes it while it's empty. Desorption follows from that by detailed balance. “At once” marks a constant over kT/h, about 10¹³ s⁻¹, where this theory fails and no spread is given. A reaction's rate is how fast an unreacted site is converted for good, if that were its only reaction. A product can fall back until its by-product leaves, or until a further step uses it up, which is assumed to take a second. Only the time that a site spends unreacted is counted, so a rate can exceed that step's. The rate includes the wait for a molecule, so it can't exceed the collisions, and methods that all reach that limit may still differ on the barrier. Tunnelling, other conformers and a weakly bound molecule's free gliding are left out, so the spread isn't the whole error. These are single steps on an ideal face, and not rates of growth.", "celsius": [150, 250, 350], "pressures_Pa": {"precursor": 10}}, "surfaces": {"oxidised Ru": {"is": "a disordered RuO₂ layer on Ru(0001), with 3.8 OH per nm² (a model of ruthenium's native oxide)", "note": "This is one patch of 1.6 nm², whose sites differ from each other and from other patches', and it has many forms of much the same energy. Its thickness and oxygen content were set, and not calculated. In r²SCAN+rVV10 some of its Ru have weak moments, which weren't checked against a measurement.", "work_function_eV": {"r²SCAN+rVV10": 5.54}}, "SiO₂": {"is": "amorphous SiO₂ with 4.1 OH per nm²", "note": "This is one patch of 1.5 nm² of one glass, whose sites differ from each other and from other patches'. It has strained small rings, and hollows about 5 Å deep.", "slab's_band_edges_from_the_vacuum_eV": {"r²SCAN+rVV10": {"highest_filled": -8.15, "lowest_empty": -1.93}, "HSE06-D3(BJ)": {"highest_filled": -9.09, "lowest_empty": -1.75}}}}, "precursor_on_the_clean_surfaces": {"oxidised Ru": {"cell": "1.57 nm², 132 atoms before the gas, 1×1 k-points and 540 eV", "doubts": ["Some of these results are doubtful; see the notes after them."], "whole_molecule": {"held_by": "1 bond between its Ti and the face's O and 2 bonds between its N and the face's Ru", "shortest_distances_Å": {"its Ti to the face's O": 2.01, "its N to the face's Ru": 2.05}, "its_most_stretched_bond": "Ti–N, by 12%", "bader_charge_of_the_bound_molecule_e": 0.58, "binding_energy_eV": {"r²SCAN+rVV10": -3.46, "rev-vdW-DF2": -2.65, "optB88-vdW": -3.02, "spread": "0.81 eV (23%)"}, "vibrations": "calculated", "desorption": {"log10_rate_constant_per_second": {"r²SCAN+rVV10": [-15.7, -8.2, -3.1], "rev-vdW-DF2": [-6.0, -0.4, 3.4], "optB88-vdW": [-10.5, -4.0, 0.4], "spread": [9.7, 7.8, 6.5]}}}, "fastest_reaction_by_r²SCAN+rVV10_at_250_C": {"equation": "O–H* + Ti(NMe₂)₄ → O–Ti(NMe₂)₃* + HNMe₂", "sort": "exchange of its NMe₂ with the face's O–H", "lengths_at_its_top_Å": {"O–H, parting": 1.1, "H–N, forming": 1.52, "Ti–O, forming": 1.96}, "barrier_eV": {"r²SCAN+rVV10": 0.49, "rev-vdW-DF2": 0.45, "optB88-vdW": 0.49, "spread": "0.04 eV (8%)"}, "top_eV": {"r²SCAN+rVV10": -2.97, "rev-vdW-DF2": -2.2, "optB88-vdW": -2.54, "spread": "0.77 eV (26%)"}, "reaction_energy_with_the_by_product_in_the_gas_eV": {"r²SCAN+rVV10": -2.55, "rev-vdW-DF2": -2.13, "optB88-vdW": -2.37, "spread": "0.42 eV (16%)"}, "desorption_barrier_of_the_by_product_eV": {"r²SCAN+rVV10": 1.17, "rev-vdW-DF2": 0.89, "optB88-vdW": 1.02, "spread": "0.28 eV (24%)"}, "vibrations": "calculated"}, "other_reactions": [{"equation": "Ti(NMe₂)₄ → Ti(NMe₂)₃* + NMe₂*", "doubts": ["Some of these results are doubtful; see the notes after them."], "r²SCAN+rVV10": {"reaction_energy_eV": -2.72}, "notes_on_the_results": {"doubts": ["At 250 °C its product mostly falls back.", "Its reaction energy is that of a lower form of the product, to which no way was calculated."]}}], "notes_on_the_results": {"doubts": ["The face has rearranged under the bound molecule, in that 1 of its Ru–O bonds parted. The binding includes that, and no barrier to it was searched for.", "In r²SCAN+rVV10 the sizes of the face's moments grow by 4 μB in all under the bound molecule, and the binding includes that change."]}}, "SiO₂": {"cell": "1.45 nm², 101 atoms before the gas, 1×1 k-points and 540 eV", "whole_molecule": {"held_by": "2 hydrogen bonds between its N and the face's H", "shortest_distances_Å": {"its N to the face's H": 1.61}, "bader_charge_of_the_bound_molecule_e": 0.18, "binding_energy_eV": {"r²SCAN+rVV10": -1.29, "rev-vdW-DF2": -1.15, "optB88-vdW": -1.47, "HSE06-D3(BJ)": -1.28, "ωB97M-V": -1.2, "spread": "0.32 eV (25%)"}, "vibrations": "calculated", "desorption": {"log10_rate_constant_per_second": {"r²SCAN+rVV10": [5.9, 8.7, 10.6], "rev-vdW-DF2": [7.6, 10.0, 11.7], "optB88-vdW": [3.8, 7.0, 9.1], "HSE06-D3(BJ)": [6.0, 8.8, 10.6], "ωB97M-V": [7.1, 9.6, 11.3], "spread": [3.8, 3.0, 2.6]}}}, "fastest_reaction_by_r²SCAN+rVV10_at_250_C": {"equation": "O–H* + Ti(NMe₂)₄ → O–Ti(NMe₂)₃* + HNMe₂", "doubts": ["Some of these results are doubtful; see the notes after them."], "sort": "exchange of its NMe₂ with the face's O–H", "lengths_at_its_top_Å": {"O–H, parting": 1.6, "H–N, forming": 1.05, "Ti–O, forming": 2.54}, "barrier_eV": "Its top lies below the bound state that is given.", "top_eV": {"r²SCAN+rVV10": -1.36, "rev-vdW-DF2": -1.2, "optB88-vdW": -1.65, "HSE06-D3(BJ)": -1.33, "ωB97M-V": -1.34, "spread": "0.45 eV (33%)"}, "reaction_energy_with_the_by_product_in_the_gas_eV": {"r²SCAN+rVV10": -1.5, "rev-vdW-DF2": -1.35, "optB88-vdW": -1.66, "HSE06-D3(BJ)": -1.55, "ωB97M-V": -1.51, "spread": "0.31 eV (21%)"}, "desorption_barrier_of_the_by_product_eV": {"r²SCAN+rVV10": 0.34, "rev-vdW-DF2": 0.29, "optB88-vdW": 0.35, "HSE06-D3(BJ)": 0.24, "ωB97M-V": 0.24, "spread": "0.11 eV (32%)"}, "vibrations": "calculated and estimated", "notes_on_the_results": {"doubts": ["Its top has no imaginary vibration among the atoms that were moved, so it's very flat, or needs more of the face to move.", "One of its bonds parts where no saddle was located, so its saddle is that of another stage.", "Its saddle is very loose, or another motion's."]}}}}, "comparison": {"about": "These are calculated steps on ideal slabs, and no forecast of whether or where a film grows, even where the methods agree. A rule that we built on such steps called 22 of 50 published cases of selective deposition rightly (44%), where always saying “no selectivity” gets 25. What follows comes from the same states as the rates above. The precursor's uptake is how often an empty site gains it for at least a second. Where the bound molecule stays that long, every collision is assumed to count, less any that a calculated saddle before that state turns back. Otherwise it's the collisions times the chance of its likeliest reaction that leaves its central atom there. It has a range where a product can fall back or carry that atom off, or where the whole molecule, if it ignored its neighbours, would fill most sites but leaves within a second, as the further step that uses that state up takes a second or no time. Where r²SCAN+rVV10 has a by-product leave within that second, its calculated exit is the further step, and gives no range.", "log10_of_the_precursor's_uptake_on_oxidised Ru_over_that_on_SiO₂": {"r²SCAN+rVV10": [0.0, 0.0, 0.6], "rev-vdW-DF2": [0.0, 0.4, 1.8], "optB88-vdW": [0.0, 0.0, 0.0], "spread": [0.0, 0.4, 1.8]}, "at_250_C": "By r²SCAN+rVV10, on oxidised Ru the precursor binds by 3.5 eV and stays, and is assumed to be taken up at every collision, which is an upper limit, as any barrier on its way in is left out. On oxidised Ru the face has to rearrange to reach its bound state. On SiO₂ the precursor is taken up by reacting (O–H* + Ti(NMe₂)₄ → O–Ti(NMe₂)₃* + HNMe₂), at about 10^4 s⁻¹. On SiO₂ part of that reaction's way has no calculated top, so the rate may be too high. Its calculated uptake is within tenfold on the two by all 3 methods. It's over 1 s⁻¹ on both by all 3 methods."}, "run_times": {"about": "Measured hours of all the calculations that this pair draws on, most of which other records share. A card is a GPU.", "programs": ["dft", "dft", "PET-MAD-S 1.6.0", "PET-OMat-S 1.0.0", "dft-python", "simple-dftd3 1.7"], "r²SCAN+rVV10": {"core_hours": 2634.86, "card_hours": 0.23}, "rev-vdW-DF2": {"core_hours": 39.35}, "optB88-vdW": {"core_hours": 55.01}, "HSE06-D3(BJ)": {"core_hours": 1.98, "card_hours": 0.03}, "ωB97M-V": {"core_hours": 4.66, "card_hours": 0.06}, "searches, and other runs": {"core_hours": 1411.92, "card_hours": 0.06}}}